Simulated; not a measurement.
{"formula": "MoS2", "space_group": "P6_3/mmc", "property": "point defect", "of": {"defect": "interstitial Au"}, "method": {"name": "DD-RSH-CAM supercell at one k-point, with the atoms relaxed from where r²SCAN+rVV10 left them after a search in PBEsol, and corrected for its size, with r²SCAN+rVV10's changes of energy in a larger supercell of 114 atoms", "program": "VASP 6.6.1, with our DFT code for the band gap and the permittivities, and pydefect 0.10.1 for the correction", "known_error": "Only four levels of V to Ni in semiconductors were checked, which were 0.5 eV from measured ones on average and up to 1.2; those tests had no larger supercell, no relaxation in the hybrid and no 4d or 5d guest. This method failed a later check on impurities of many sorts, though it would have passed without the cases in Ge. It missed 6 of 24 measured levels, and we allowed at most a fifth. With each missed one put at a band edge, it was off by 19% of the gap on average, and a guess of mid-gap by 28%. That leaves out 82 more, which it hadn't settled or hadn't been run for. Of the 17 in hosts other than Ge it missed 3, and was off by 14%, against that guess's 25%."}, "notes": ["Charges from +3 to −1 were calculated, in a supercell of 54 atoms whose images lie 9.5 Å apart. There, at one mean-value k-point, away from Γ, VASP relaxed 13 defect structures with PBEsol, and then, with r²SCAN+rVV10, the best at each charge that the defect held. A relaxation stops, often at its first step in the second functional, once it is predicted to gain under 4 meV more in the first or 8 meV in the second, and that gain is counted. One that runs out of steps may have up to 50 meV left. The size correction (after Kumagai and Oba) uses a static permittivity of 5.8 to 14.8 by axis.", "Where Au has a partly filled d or f shell, its levels are less sure, since its starting structures and spins come from semilocal functionals, and a hybrid too can misplace such a shell.", "Each charge's spin was chosen at a k-point that splits degenerate levels, and in PBEsol unless another came close there, so a higher one may be the true one. Only its likeliest places were calculated, so a lower one may have been missed. Only the nearest neighbours are listed, so longer bonds may be left out.", "Spin–orbit coupling is left out, though it is strong in the 5d shell of Au, so any level or spin that involves that shell is less sure."], "caution": "Some of these results are doubtful; see the notes after them.", "values": {"host_band_gap_eV": 1.47, "stable_charges": [1, 0, -1], "transition_levels": [{"charges": "+1/0", "above_valence_band_eV": 1.25, "below_conduction_band_eV": 0.22}, {"charges": "0/-1", "above_valence_band_eV": 1.3, "below_conduction_band_eV": 0.17}], "capture_of_a_carrier": {"charge_before": 0, "captures": "hole", "zero_phonon_line_eV": 1.25, "relaxation_energy_eV": 0.21, "mean_phonon_energy_meV": null, "huang_rhys_factor": null, "classical_barrier_to_nonradiative_capture_eV": null, "emission_peak_if_radiative_eV": 1.05, "emission_width_at_300_K_eV": 0.25}}, "structure": {"cell": {"a": 3.173, "c": 12.435}, "sites": [["Mo", "2c", "1/3", "2/3", 0.25], ["S", "4f", "1/3", "2/3", 0.6249]], "relaxed_in": "r²SCAN+rVV10", "starting_structure": "a measured one from the Crystallography Open Database"}, "ground_state": {"method": "r²SCAN+rVV10", "program": "our DFT code", "energy_above_hull_meV_per_atom": 0, "magnetic_order": "none"}, "notes_on_the_results": {"notes": ["VASP then relaxed the perfect cell and three of the defect's structures in DD-RSH-CAM, on the same lattice but without dispersion forces. The perfect cell's atoms moved by up to 0.02 Å, which gained 0.23 eV, and the defect's structures were given the same moves beforehand. The valence-band top is the perfect cell's highest level, moved by r²SCAN's step from its k-point to the true top. The gap of 1.47 eV is DD-RSH-CAM's by our DFT code on r²SCAN's structure, less the 0.01 eV by which relaxing narrowed it at the cell's k-point. DD-RSH-CAM's share of exact exchange falls from 100% at short range to 8% at long range, which is the inverse of the crystal's electronic permittivity, and is half way between at 0.3 Å. Where a band edge is made of d levels whose shell isn't full, DD-RSH-CAM's gap can be far too wide: by 1 to 3 eV in the monoxides from MnO to NiO (Liu et al., 2020, J. Phys.: Condens. Matter 32, 015502). In our tests it is 0.7 eV too wide in TiO₂, whose shell is empty, and in LiCoO₂, whose cobalt has no moment, it is 6.5 eV where HSE06 gives 4.2.", "With r²SCAN+rVV10, VASP also relaxed the states that are stable or nearly so in a larger supercell, of 114 atoms whose images lie 13.8 Å apart, and corrected them likewise. That changed their energies by +0.13 eV at +1, +0.05 eV at 0 and +0.09 eV at −1. DD-RSH-CAM wasn't run in that cell, and its energies at those charges are given the same changes.", "As the Fermi level rises through the gap, the defect's charge goes from +1 to 0, then −1. (+1/0) lies 1.25 eV above the valence-band top and 0.22 eV below the conduction-band bottom. (0/−1) lies 1.30 eV above the valence-band top and 0.17 eV below the conduction-band bottom.", "Counting from the valence-band top, the study from r²SCAN+rVV10's energies, in HSE06's gap of 1.5 eV, has (+1/−1) at 1.20 eV. That puts (+1/−1) 0.27 eV below HSE06's conduction-band bottom. Not all of that study's levels are settled.", "At a charge of +1, it has 4 S at 2.20 to 2.45 Å. At a charge of 0, with one unpaired electron and 63% of the atoms' spin on one Au and six Mo, it has 6 S at 2.55 Å. At a charge of −1, it has 6 S at 2.55 Å.", "The defect's own relaxation in DD-RSH-CAM gained 0.01 eV at +1, 0.01 eV at 0 and 0.01 eV at −1.", "At a charge of 0 the defect can capture a hole from the valence-band top, which frees 1.25 eV. The atoms then rearrange, by 49.7 amu^½ Å in mass-weighted distance, and give 0.21 eV to phonons, so the emission peaks at 1.05 eV. An atom moves by 1.5 Å or more, so that distance is too long if a like site lies nearer. By the forces that set off that motion, the phonons' mean energy is 13 meV, and so the Huang–Rhys factor is 16. That makes the band 0.12 eV wide at half its height in the cold, and 0.25 eV at 300 K. The two states' parabolas cross 1.3 eV up, which is the classical barrier to capture without light. Any error in DD-RSH-CAM's gap passes into these energies. One pair of parabolas doesn't describe so long a move, so the phonons' energy, the Huang–Rhys factor and the barrier can't be trusted. This isn't the light of a transition within Au's own d or f shells, which wasn't calculated. This hybrid's light wasn't checked against measurement.", "The charge 0 is stable by only 0.03 eV, which is within this method's error, so it may not be stable at all.", "The functionals r²SCAN+rVV10, HSE06 and DD-RSH-CAM agree that this defect can turn positive (a donor level) or negative (an acceptor level), but not on its charges: in r²SCAN+rVV10 and HSE06 it is stable at a charge of +1 and −1; in DD-RSH-CAM at +1, 0 and −1. A level counts here however deep it is, and needn't dope the crystal. Further charges may be stable in r²SCAN+rVV10 and HSE06. No level has a value in two of them. These results aren't independent: each hybrid starts from r²SCAN+rVV10's structures and spins and tries no other charge, and r²SCAN+rVV10 takes HSE06's band edges.", "Across a series of dopants between the atoms in this crystal, r²SCAN+rVV10 and HSE06 mostly agree on the trend of the levels that both give as values. Among 18 dopants, 64 pairs of those levels have the same charges and lie at least 5% of the gap apart in some functional, and both put 55 of these pairs in the same order. That leaves out any level that one of them doesn't settle, on which they may agree less. On whether a dopant can turn positive, negative, both or neither anywhere in the gap, they agree for 22 of the 23 whose stable charges both give. DD-RSH-CAM has too few of those levels to be compared.", "The remaining notes are on the crystal's structure and ground state.", "At its size, the gap in r²SCAN+rVV10 is typically 20 to 40% too narrow, by our tests, and can be under half the real one."]}, "run_times": {"this_property": ["Our DFT code, r²SCAN DFPT permittivity and Born charges with their ground state (6 atoms, 243 k-points, further k-points of its own for the field's response): 32 s on 4 vCPUs (Intel Xeon).", "Our DFT code, RPA@r²SCAN dielectric matrix at one q-point with its ground state (6 atoms, 9 k-points, 973 empty bands, 150 eV screening cutoff): 5 s on 16 vCPUs (AMD EPYC).", "Our DFT code, DD-RSH-CAM single point (6 atoms, 243 k-points): 16 s on 16 vCPUs (AMD EPYC).", "Our DFT code, DD-RSH-CAM's screened stand-in single point with band energies (6 atoms, 243 k-points, bands at 4 k-points): 43 s on 16 vCPUs (AMD EPYC).", "Our DFT code, r²SCAN single point, 2 runs (6 atoms): 4 s (98 k-points) and 9 s (432 k-points) on 4 vCPUs (Intel Xeon).", "Our DFT code, r²SCAN single point with band energies, 4 runs (6 atoms): from 7 s (98 k-points, bands at 8 k-points) to 11 s (98 k-points, bands at 79 k-points) on 4 vCPUs (Intel Xeon), summing to 34 s.", "Our DFT code, HSE06 single point with band energies (6 atoms, 243 k-points, bands at 4 k-points): 47 s on 16 vCPUs (Intel Xeon).", "Our DFT code, r²SCAN DFPT Γ-point phonons, permittivity and Born charges with their ground state (6 atoms, 243 k-points, further k-points of its own for the field's response): 12 s on 16 vCPUs (Intel Xeon).", "pydefect, finite-size charge corrections, 19 runs: 2 to 3 s each on 4 vCPUs (AMD EPYC), summing to 51 s.", "Its runs, timed or not, include those on the perfect crystal, and the semilocal search for the defect's structures."]}}